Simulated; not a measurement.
{"fragment": "cyclo[CH(SiCl2)CHCHCHCH]", "formula": "SiC5H5Cl2", "face": "tetragonal MoSi₂(110)", "about": "Part of a network of reactions for the thermal atomic layer deposition of MoSi2 on itself. The slab was cut from the crystal at rev-vdW-DF2's lattice (a = 3.215, c = 7.867 Å), and is 6.8 Å thick, with its lowest 50% of atoms held and Mo and Si outermost. In rev-vdW-DF2 its surface energy is 8% above that of the lowest face that was tried, (112), at chemical potentials midway between those of the film's equilibria with its two neighbouring solids. In rev-vdW-DF2's tests of this slab with Cl, CO and an adatom, a finer k-mesh than the energies' moved an energy of adsorption by up to 0.005 eV (0.2%), a wider cell (where the site was the same) by 0.007 eV (0.3%), and more held layers by 0.04 eV (2.1%), where the percentages are of those energies' mean size. The film is taken to be this form of the crystal, though it may grow in another, or be amorphous.", "method": "Plane-wave PAW DFT. rev-vdW-DF2 made the structures and vibrations, from starts that learned potentials proposed, and r²SCAN+rVV10, optB88-vdW and RPBE are single points on those structures. optB88-vdW is close kin to rev-vdW-DF2, so their agreement shows little, and RPBE has no dispersion, so it binds large fragments too weakly. A star marks what is adsorbed. Each fragment is alone in its cell on a clean face, where a film that grows is crowded and rough. Energies are electronic, with no zero-point energy unless they say so. The slab is Mo28Si56, with its lowest 42 atoms held, in a cell of 1.25 nm² by 25 Å, with a dipole correction. Its k-mesh is 2×2 shifted for structures and 3×3 for energies, which are extrapolated from a Gaussian smearing of 0.2 eV. Each energy had a search for lower electronic states. rev-vdW-DF2's also tested for a magnet, and the other methods have spin only where it found one. Free molecules and solids were relaxed in rev-vdW-DF2 too, in cells and meshes of their own, and each method has one cutoff for them and the slab. Atoms count as bonded within 1.22 times the sum of their covalent radii plus 0.1 Å, and hollows of different stacking aren't told apart. Wavenumbers are with the slab held still, so by the reduced mass the stretch of a bond to one of its atoms is too low, by up to about half where that atom is much the lighter.", "search": "The learned potential PET-MAD relaxed 112 starts, which were made by docking it at random sites. It then tried 96 changes to the lowest. Another learned potential relaxed 144 more starts. DFT relaxed 5 of the proposed structures.", "known_errors": ["Against 9 binding energies of H, O and small molecules on Ru, Rh and Ir, derived from measurements, the mean absolute error was 0.33 eV (29% of the mean size) in rev-vdW-DF2, 0.49 (43%) in r²SCAN+rVV10, 0.33 (29%) in optB88-vdW and 0.29 (25%) in RPBE. In rev-vdW-DF2, all of them were too strong. RPBE's error is mostly that of NH₃ and two alkanes, which it binds too weakly or not at all. In rev-vdW-DF2, 7 differences between them of over 0.2 eV (0.61 on average) were 25% off, and 100% had the right sign. So rev-vdW-DF2 missed our pass mark (0.2 eV and 25%, with differences under 50% off and 85% right in sign). Trends between faces are barely tested. No measured case had a halogen, a precursor or a large ligand, or was on Mo or a compound.", "A random 75 early fragments were searched again, about three times as hard and from another seed. In rev-vdW-DF2 that found a state over 0.1 eV lower (3% of a mean formation energy) in 6 of them, by at most 0.8 eV. The larger ones among them had had about 50 to 65 starts on PET-MAD, where later ones have 112."], "first_starts_that_became_something_else_on_PET-MAD": {"[Cl][Si]1([Cl])[CH]2[CH][CH][CH][CH]21*": 4, "cyclo[C(SiCl2)CHCHCHCH]* + H*": 3, "[Cl][Si]12([Cl])[CH]3[CH][CH][CH]1[CH]32*": 1, "cyclo[CH(SiCl)CHCHCHCH]* + Cl*": 1, "others": 1}, "formation_energy_eV": {"reaction": "2 HCl(g) + SiH4(g) + 5 CH4(g) → cyclo[CH(SiCl2)CHCHCHCH]* + 10.5 H2(g)", "rev-vdW-DF2": 1.55, "r²SCAN+rVV10": 2.28, "optB88-vdW": 1.62, "RPBE": 4.41, "range": "2.86 eV, 116% of their mean size (0.73 eV without RPBE)", "signs": "agree"}, "in_rev-vdW-DF2": {"bonded": "Si to 1 Mo and 1 Si; Cl to 1 Mo; C to 1 Si (×2); C to 1 Mo (×2)", "bonds_to_the_slab_Å": {"Si2–Mo(s)": [2.5], "Si2–Si(s)": [2.79], "Cl3–Mo(s)": [2.67], "C6–Si(s)": [1.96], "C8–Si(s)": [1.96], "C10–Mo(s)": [2.35], "C12–Mo(s)": [2.43]}, "own_bonds_Å": {"Cl1–Si2": 2.1, "Si2–Cl3": 2.43, "Si2–C4": 1.94, "C4–C6": 1.54, "C6–C8": 1.55, "C8–C10": 1.51, "C4–C12": 1.51, "C10–C12": 1.41}, "bader_charge_e": -1.78, "bader_charges_e": {"Cl1": -0.75, "Si2": 1.53, "Cl3": -0.64, "C4": -0.59, "C6": -0.57, "C8": -0.55, "C10": -0.19, "C12": -0.15}, "work_function_eV": {"clean": 4.45, "with_it": 4.64}, "d_band_centre_of_the_bonded_atoms_when_clean_eV": -0.11, "largest_move_of_a_slab_atom_Å": 0.23, "poses_and_their_eV_above_it_on_the_structures_mesh": [["Si to 1 Mo and 1 Si; Cl to 1 Mo; C to 1 Si (×2); C to 1 Mo (×2)", 0.0], ["Si to 1 Mo; C to 1 Si (×2); C to 1 Mo (×2)", 0.06], ["Si to 1 Mo; C to 1 Mo (×2); C to 1 Si (×2)", 0.11], ["Si to 1 Mo and 1 Si; Cl to 1 Mo; C to 1 Mo (×2)", 0.49]], "structure_Å": "Cl1 0.00 0.00 3.91; Si2 -0.93 0.73 2.17; Cl3 -0.09 3.00 2.40; C4 -2.76 1.08 2.68; H5 -2.79 0.97 3.79; C6 -3.71 0.08 1.99; H7 -3.70 -0.92 2.45; C8 -5.12 0.73 1.98; H9 -5.80 0.34 2.75; C10 -4.81 2.20 2.12; H11 -5.56 2.91 2.46; C12 -3.42 2.39 2.32; H13 -3.02 3.33 2.71; Si(s) -1.55 2.11 -0.18; Mo(s) -0.60 -0.31 -0.08; Mo(s) 0.23 3.99 -0.06; Si(s) -3.15 -0.02 0.12; Si(s) -5.86 0.53 0.17; Mo(s) -4.00 2.76 -0.01"}, "run_times": ["a search for a fragment's poses with the learned potential PET-MAD (97 atoms): 885 s on 16 vCPUs (Intel Xeon).", "relaxations with a learned potential, and not DFT (97 atoms): 31 s on one shared H100.", "rev-vdW-DF2 relaxation of a slab, 6 runs (84 to 97 atoms): 23 to 198 s each on 16 vCPUs (AMD EPYC, Intel Xeon).", "rev-vdW-DF2 single point on a slab, with a search for lower electronic states, 4 runs (84 to 97 atoms): 23 to 424 s each on 16 vCPUs (AMD EPYC, Intel Xeon).", "r²SCAN+rVV10 single point on a slab, with a search for lower electronic states, 2 runs (84 to 97 atoms): 89 to 140 s each on 16 vCPUs (AMD EPYC).", "optB88-vdW single point on a slab, with a search for lower electronic states, 2 runs (84 to 97 atoms): 34 to 65 s each on 16 vCPUs (AMD EPYC, Intel Xeon).", "RPBE single point on a slab, with a search for lower electronic states, 2 runs (84 to 97 atoms): 37 to 116 s each on 16 vCPUs (AMD EPYC, Intel Xeon).", "rev-vdW-DF2 force constants of an adsorbate by finite differences in the DFT code, 3 runs (97 atoms): 316 to 612 s each on 16 vCPUs (AMD EPYC)."]}